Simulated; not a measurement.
{"formula": "Sn2TaS2", "space_group": "P6_3/mmc", "property": "Mössbauer parameters", "of": {"nucleus": "119Sn"}, "method": {"name": "r²SCAN+rVV10", "program": "dft", "known_error": "In our tests its isomer shifts missed 27 measured ones by 0.12 mm/s on average, and its splittings were typically a quarter off, and too large for tin(II)."}, "notes": ["The parameters are for atoms at rest. Velocities are for the γ ray of 23.87 keV. The splitting has the sign of eQVzz, for the excited level's tabulated quadrupole moment Q of −132 mb (Stone, IAEA, INDC(NDS)-0833, 2021).", "The isomer shift is against CaSnO₃ or SnO₂, from the density at the nucleus by a straight line that is fitted to the measured shifts of 27 sites. How well it ranks similar crystals hasn't been tested.", "Spin–orbit coupling is left out, which can move the gradients at and beside Sn and Ta. In our tests it moved some heavy elements' by next to nothing, and Bi's in Bi₂Se₃ by over half."], "caution": "Some of these results are doubtful; see the notes after them.", "structure": {"cell": {"a": 3.305, "c": 23.801}, "sites": [["Sn", "4f", "1/3", "2/3", 0.0565], ["Ta", "2c", "1/3", "2/3", 0.25], ["S", "4f", "1/3", "2/3", 0.6845]], "relaxed_in": "r²SCAN+rVV10", "starting_structure": "a calculated one from the Alexandria database"}, "values": {"sites": {"Sn": {"isomer_shift_mm_per_s": 3.05, "quadrupole_splitting_mm_per_s": -0.01}}}, "ground_state": {"method": "r²SCAN+rVV10", "program": "dft", "energy_above_hull_meV_per_atom": 114, "magnetic_order": "none"}, "notes_on_the_results": {"notes": ["At Sn, a coarser mesh of k-points changes the quadrupole splitting by 0.01 mm/s.", "So its gradient, in 10²¹ V/m², isn't given as a value: Vzz = +0.074 along c and η = 0.", "By Löwdin's projections, Sn's valence shell holds 1.72 s and 2.16 p electrons, of which the p orbital along the axis of Vzz holds 0.72 electrons, and the two across it 0.72 each on average. These counts move charge from anions to cations, so they compare only between sites with like neighbours, and to about 0.03 electron. In our tests an imbalance of under 0.2 electron followed the gradient poorly. In a few test crystals an s electron was worth about +3.6 mm/s of shift, and a p electron −0.4.", "The remaining notes are on the crystal's structure and ground state.", "Spin–orbit coupling takes the ground state's density of states at the Fermi level from 0.36 to 0.44 per eV per atom."]}, "run_times": {"this_property": ["r²SCAN+rVV10 single point with electric field gradients, 2 runs (10 atoms): 8 s (1,083 k-points) and 18 s (2,500 k-points) on 16 vCPUs (AMD EPYC).", "r²SCAN+rVV10 single point (10 atoms, 675 k-points): 20 s on 4 vCPUs (Intel Xeon).", "Together these used 8.3 vCPU-minutes."]}}